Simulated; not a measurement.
{"formula": "NiP3O9", "space_group": "P2_12_12_1", "property": "relaxed structure and formation energy", "method": {"name": "r²SCAN+U (U = 2.4 eV on Ni)", "program": "dft", "known_error": "On oxides and halides with a U in our tests, it missed measured formation enthalpies by 0.03 eV per atom and volumes by 1% on average. Its competing phases and elements may have used any of our builds. Put on one zero, their energies agreed within 0.13 meV per atom in nine of ten, but about one magnetic run in fifty ended in another state."}, "notes": ["A learned potential took the relaxation's first steps, and DFT finished it. No distortion of lower symmetry was looked for, except any that an order of spins or orbitals brings, so the crystal may be unstable against one.", "The hull is built from a list of measured and predicted phases of these elements, in the same method. Most of those were relaxed by a learned potential and then loosely by DFT, which in a few left the potential's cell as it was.", "The energies of the metals with a U, and of O₂, F₂ and Cl₂, each have a shift that is fitted to measured formation enthalpies.", "A label such as P1 counts that element's sites, in the structure's order.", "The formation energy is relative to Ni's fitted energy, black P (measured enthalpies usually start from red P or else from white P, which lies higher) and O₂'s fitted energy.", "In our tests on oxides, the gap in r²SCAN with a U missed measured ones by 0.5 eV on average, and was about as often too wide as too narrow.", "r²SCAN+U can choose the wrong magnetic order, or give one to a crystal that really has none."], "caution": "Some of these results are doubtful; see the notes after them.", "values": {"formation_energy_eV_per_atom": -2.071, "energy_above_hull_meV_per_atom": 68, "band_gap_eV": 0.92, "gap_is_direct": true, "least_direct_gap_eV": 0.92, "density_g_per_cm3": 3.38, "volume_Å3_per_atom": 11.19, "magnetic_order": "antiferromagnetic", "kind_of_order_is_decided_in_this_method": true, "net_moment_μB_per_formula_unit": 0.0, "dimensions_of_bonding": 3, "is_polar": false, "nearest_neighbours_Å": {"P–O": 1.47, "Ni–O": 1.87}, "neighbours": {"Ni": "6 O at 1.87 to 2.15 Å [NiO₆ octahedron, uneven bonds, angles 86 to 95°]", "P1, P2 and P3": "4 O at 1.47 to 1.60 Å", "O1, O6 and O9": "2 P at 1.59 to 1.60 Å (129 to 136° apart)", "O2, O3, O4, O5 and O8": "1 P at 1.48 to 1.51 Å and 1 Ni at 1.87 to 2.05 Å (P–O–Ni 126 to 134°)", "O7": "1 P at 1.47 Å and 1 Ni at 2.15 Å (P–O–Ni 169°)"}, "lowest_mixture_of_other_formulas": [{"formula": "NiP4O11", "space_group": "P2_1/c", "share_of_atoms": 0.615, "formation_energy_eV_per_atom": -2.228, "structure_is_from": "the Materials Project"}, {"formula": "NiP2O6", "space_group": "C2/c", "share_of_atoms": 0.346, "formation_energy_eV_per_atom": -2.218, "structure_is_from": "our own calculations"}, {"formula": "O2", "share_of_atoms": 0.038}], "energy_above_that_mixture_meV_per_atom": 68}, "structure": {"cell": {"a": 8.158, "b": 8.229, "c": 8.666}, "sites": [["Ni", "4a", 0.1389, 0.1388, 0.1464], ["P", "4a", 0.0317, 0.6813, 0.6903], ["P", "4a", 0.1702, 0.507, 0.1972], ["P", "4a", 0.2086, 0.1946, 0.5538], ["O", "4a", 0.0439, 0.233, 0.6483], ["O", "4a", 0.0874, 0.3617, 0.1282], ["O", "4a", 0.0993, 0.1219, 0.9128], ["O", "4a", 0.0913, 0.5912, 0.3312], ["O", "4a", 0.136, 0.8181, 0.6273], ["O", "4a", 0.1494, 0.5386, 0.7502], ["O", "4a", 0.1645, 0.1607, 0.3924], ["O", "4a", 0.1826, 0.9154, 0.1477], ["O", "4a", 0.2034, 0.6312, 0.0607]], "relaxed_in": "r²SCAN+U (U = 2.4 eV on Ni)", "before_relaxation": {"source": "a calculated one from the Alexandria database", "space_group": "P2_12_12_1", "cell": {"a": 8.439, "b": 8.589, "c": 8.736}, "sites": [["Ni", "4a", 0.1352, 0.1411, 0.1483], ["P", "4a", 0.0317, 0.6785, 0.6923], ["P", "4a", 0.1795, 0.5115, 0.1947], ["P", "4a", 0.2068, 0.1936, 0.5538], ["O", "4a", 0.0426, 0.2229, 0.6454], ["O", "4a", 0.0947, 0.374, 0.1264], ["O", "4a", 0.0975, 0.1269, 0.9143], ["O", "4a", 0.1019, 0.5933, 0.3271], ["O", "4a", 0.1316, 0.8115, 0.6329], ["O", "4a", 0.143, 0.5355, 0.7452], ["O", "4a", 0.1659, 0.1603, 0.3911], ["O", "4a", 0.1859, 0.9132, 0.1428], ["O", "4a", 0.2153, 0.6348, 0.0602]]}}, "notes_on_the_results": {"notes": ["Through its 6 O, Ni shares corners with 6 P. Through its 4 O, each P shares corners with 2 Ni and 2 P (P–O–P 129 to 136°).", "Another structure of this formula, one from the Materials Project in space group P1, lies 7 meV per atom below the crystal. That structure has a formation energy of −2.077 eV per atom and 15.1 Å³ per atom, and is listed with 13 atoms in its primitive cell. On its own mesh of k-points, that structure's gap is 0.4 eV in r²SCAN+U (a full calculation may find another magnetic order, and a gap that differs by about 1 eV).", "Occupations of the d shells' natural orbitals, out of 1 for each spin, with U = 2.4 eV on Ni: Ni, majority 1.00 × 3, 0.99, 0.60 and minority 1.00 × 3, 0.28, 0.16.", "The electrons with a U may settle in several states, and this is the lowest that a search found in this cell.", "The band gap is direct, at Γ. The valence bands are as high at a point near k = (0.14, 0, 0.15), to within 0.01 eV. The conduction bands are as low at the zone-boundary point k = (0, 0, 0.5), to within 0.01 eV. Here k is in the reciprocal axes of the conventional cell."]}, "run_times": {"relaxation_and_ground_state": ["The learned potential PET-OMat, first guess at the structure, which DFT may not use (52 atoms): 14 s on 4 vCPUs (Intel Xeon).", "r²SCAN+U single point, 22 runs: from 15 s (52 atoms, 3×3×3 k-mesh, light settings) to 3.6 min (52 atoms, 128 k-points, spin-polarised) on 16 vCPUs, summing to 24 min.", "r²SCAN+U search for the lowest filling of the orbitals, 3 runs (52 atoms, 4 k-points, spin-polarised, light settings): 2.1 to 8.2 min each on 4 vCPUs (Intel Xeon), summing to 17 min.", "r²SCAN+U relaxation (52 atoms, 72 k-points, spin-polarised, 11 steps): 2.5 min on 16 vCPUs (Intel Xeon).", "r²SCAN+U single point with band energies, 2 runs (52 atoms, 96 k-points, spin-polarised): 3.8 min (bands at 42 k-points) and 5.0 min (bands at 97 k-points) on 16 vCPUs (Intel Xeon).", "Together these used 11 vCPU-hours."]}}